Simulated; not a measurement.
{"material": "amorphous W₇₀Si₂₀P₁₀", "nominal_atomic_percent": {"P": 10.0, "Si": 20.0, "W": 70.0}, "how_its_cells_were_made": "The learned potential PET-MAD-S 1.6 cooled 6 melts of about 100 atoms (starting temperature 2900 to 3000 K) at 31 to 34 K/ps, with its pressure corrected to DFT's, to 45% of their starting temperature, and then to 300 K in a few ps. VASP, in r²SCAN at one k-point, without spin, then relaxed each glass's atoms and volume at 0 K. So fast a quench leaves more disorder than a real glass has, and the composition may really crystallise or unmix.", "cell": "Number 3 of 6. One cell's values scatter about the glass's.", "atoms_in_the_cell": {"P": 10, "Si": 20, "W": 70}, "structure": {"method": "A learned potential's quench, relaxed in r²SCAN by VASP.", "cubic_cell_side_angstrom": 11.498, "positions_angstrom": {"P": [[2.71, 9.22, 6.42], [0.67, 11.29, 3.31], [9.65, 8.01, 7.21], [8.02, 8.53, 2.52], [5.32, 4.8, 3.31], [5.38, 8.77, 11.36], [3.93, 1.04, 0.09], [6.2, 7.72, 8.31], [10.76, 2.01, 11.29], [6.68, 7.93, 5.18]], "Si": [[1.62, 6.88, 4.51], [8.69, 5.69, 9.02], [1.96, 4.16, 1.85], [10.73, 10.17, 11.24], [4.75, 5.6, 10.72], [0.43, 2.94, 5.53], [9.22, 4.76, 2.54], [0.68, 0.8, 7.38], [1.3, 3.56, 10.54], [3.5, 0.17, 4.65], [9.05, 10.01, 9.28], [3.63, 4.29, 6.6], [1.26, 11.29, 10.65], [1.56, 7.06, 8.47], [3.81, 0.27, 8.05], [8.53, 4.35, 5.28], [5.18, 9.42, 2.82], [10.15, 4.74, 7.28], [8.32, 11.48, 6.26], [11.03, 7.04, 0.1]], "W": [[9.12, 8.64, 4.85], [2.41, 1.65, 9.39], [6.7, 9.92, 9.82], [2.7, 9.29, 3.69], [3.95, 3.34, 11.0], [6.22, 7.31, 1.53], [4.55, 7.11, 3.87], [4.19, 2.77, 2.17], [10.75, 0.57, 9.34], [1.14, 10.82, 5.57], [9.78, 2.11, 6.85], [11.22, 4.52, 0.81], [9.76, 10.19, 2.14], [6.88, 10.37, 1.24], [3.9, 5.65, 1.64], [5.55, 0.3, 6.28], [1.13, 5.25, 6.49], [10.83, 8.21, 9.33], [1.47, 8.45, 10.78], [8.24, 0.92, 2.62], [8.74, 2.95, 0.87], [4.56, 9.47, 7.91], [5.93, 4.85, 5.67], [7.16, 3.31, 3.25], [0.45, 8.13, 6.44], [2.94, 4.7, 4.21], [7.74, 3.73, 7.63], [6.39, 4.61, 1.02], [9.94, 2.71, 3.96], [1.9, 1.97, 3.57], [1.65, 1.8, 0.84], [3.54, 11.31, 2.06], [5.17, 2.63, 7.83], [10.8, 1.19, 1.98], [3.65, 10.36, 10.47], [8.56, 0.36, 11.13], [2.81, 4.82, 8.85], [6.84, 3.8, 10.1], [8.74, 8.61, 11.49], [0.04, 8.86, 3.77], [3.82, 7.6, 9.53], [0.51, 3.14, 8.09], [9.56, 3.25, 9.64], [2.15, 5.9, 11.24], [7.29, 9.46, 7.11], [1.21, 7.16, 1.99], [1.24, 10.14, 1.34], [10.41, 10.42, 7.19], [8.87, 5.67, 11.46], [3.45, 8.28, 1.22], [5.68, 0.66, 3.31], [7.83, 0.87, 8.51], [1.58, 10.0, 8.45], [2.69, 1.86, 6.35], [5.43, 5.41, 8.22], [0.25, 4.72, 3.64], [9.95, 7.1, 2.37], [10.33, 6.28, 5.13], [7.27, 2.1, 5.54], [6.79, 6.89, 10.45], [4.68, 2.66, 4.84], [11.35, 5.44, 9.49], [7.88, 6.47, 6.75], [3.41, 6.87, 6.5], [4.89, 9.44, 5.29], [5.59, 0.92, 9.85], [7.54, 6.25, 3.76], [7.35, 10.42, 4.24], [6.31, 1.81, 0.78], [10.07, 0.03, 4.55]]}}, "density": {"method": "The volume that VASP's r²SCAN gave after the learned potential's quench.", "known_error": "Against 31 measured amorphous metals it was 3% high on average, and its root-mean-square error in a change was 9%.", "g_per_cm3": 15.0}, "resistivity": {"method": "Calculated by the Kubo–Greenwood formula, in r²SCAN without spin, by our plane-wave PAW DFT code, at 500 eV on a shifted 3×3×3 mesh. The formula's delta function is broadened to a half-width of 0.1 eV at 1/e of its height. The conductivity is averaged over the axes. The structure is VASP's relaxed one, with no thermal motion, so the temperature enters only by the Fermi function. Spin–orbit coupling, localisation beyond the cell, and a real sample's impurities, voids and surfaces are left out.", "known_error": "It narrowly missed our bar on 93 measured amorphous metals with under 40% of Mn, Fe and Co. It was about 10% low on average, and the root-mean-square error of the logarithm was 26% (32% among films), against 53% for one constant. By a split made afterwards, the 71 that are based on transition metals give 21% against 28%, with 83% of clearly different pairs in the right order, where our bar is 85%. All ten that measure over 300 µΩ cm came out at 0.4 to 0.7 of that. Only one of the 93 held nitrogen, and none was a boride or phosphide of an early transition metal.", "at_300_k_microohm_cm": 179.0, "at_other_broadenings_microohm_cm": {"0.05 eV": 179.0, "0.2 eV": 174.0, "0.4 eV": 164.0}, "notes_on_the_results": {"cautions": ["Among the checked alloys that were calculated at 100 to 200 µΩ cm, one constant did as well as this method (22%), so a small difference from another such alloy may not be real."]}}, "density_of_states": {"method": "Our sums over the same levels, in r²SCAN without spin, by our plane-wave PAW DFT code, each broadened by exp(−x²/s²) with s = 0.15 eV, and counting both spins.", "known_error": "It wasn't checked against measurements. A measured Sommerfeld coefficient is larger than the bare one, by the electrons' coupling to vibrations and spins.", "at_the_fermi_level_per_ev_and_atom": 0.52}, "run_times": ["r²SCAN ground state and Kubo–Greenwood sums in our DFT code (100 atoms): 208 s on 16 vCPUs (AMD EPYC)."]}